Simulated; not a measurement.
{"fragment": "CH3OH", "formula": "CH4O", "covered_by": "O*, 12 in the cell, or 8.9 a nm²", "face": "Ru(10-15)", "about": "Part of a network of reactions for the thermal atomic layer deposition of Ru on itself. The slab was cut from the crystal at rev-vdW-DF2's lattice (a = 2.711, c = 4.276 Å), and is 7.2 Å thick, with its lowest 50% of atoms held. It has narrow (0001) terraces, between steps of both close-packed sorts. In rev-vdW-DF2's tests of this slab with Cl, CO and an adatom, a finer k-mesh than the energies' moved an energy of adsorption by up to 0.01 eV (0.6%), a wider cell (where the site was the same) by 0.01 eV (0.6%), and more held layers by 0.13 eV (7.0%), where the percentages are of those energies' mean size.", "method": "Plane-wave PAW DFT in our DFT code. rev-vdW-DF2 made the structures and vibrations, from starts that learned potentials proposed, and r²SCAN+rVV10, optB88-vdW and RPBE are single points on those structures. optB88-vdW is close kin to rev-vdW-DF2, so their agreement shows little. RPBE has no dispersion, so it binds large fragments too weakly, to the slab and to each other. A star marks what is adsorbed. Energies are electronic, with no zero-point energy unless they say so. PET-MAD ran with D3 dispersion. The slab is Ru80, with its lowest 40 atoms held, in a cell of 1.35 nm² by 25 Å, with a dipole correction. Its k-mesh is 2×2 shifted for structures and 3×3 for energies, which are extrapolated from a Gaussian smearing of 0.2 eV. Each energy had a search for lower electronic states. rev-vdW-DF2's also tested for a magnet, and the other methods have spin only where it found one. In a bond or a structure the slab's atoms are marked (s) and the layer's (l), and z is from the slab's highest atom under the layer alone. Atoms count as bonded within 1.22 times the sum of their covalent radii plus 0.1 Å, and hollows of different stacking aren't told apart. Wavenumbers are with the slab held still, so by the reduced mass the stretch of a bond to one of its atoms is too low, by up to about half where that atom is much the lighter. The layer is held still too, so the stretch of a heavy atom's bond to one of its light atoms can be several times too low. The layer's copies are spectators, and whatever the equation names is added to them. Every structure has that same count, which stay whole on the slab but are arranged anew, and its energy is taken against the layer alone, as its own search arranged it, which needn't be the lowest way. What is added can squeeze the spectators into the rest of a small cell, which can cost more than on a wide face at this coverage. Only a metal atom that is added, bare or in a complex, may bond to spectators, and not if one of its ligands is their like. Any other bond to one counts as another species, and so as another step. Whether such a layer would form, or last at a process's temperature, isn't tested here.", "the_layer_alone_in_rev-vdW-DF2": {"copies_by_their_bonds": {"O to 3 Ru": 8, "O to 2 Ru": 4}}, "known_errors": ["Against 9 binding energies of H, O and small molecules on Ru, Rh and Ir, derived from measurements, the mean absolute error was 0.33 eV (29% of the mean size) in rev-vdW-DF2, 0.49 (43%) in r²SCAN+rVV10, 0.33 (29%) in optB88-vdW and 0.29 (25%) in RPBE. In rev-vdW-DF2, all of them were too strong. RPBE's error is mostly that of NH₃ and two alkanes, which it binds too weakly or not at all. In rev-vdW-DF2, 7 differences between them of over 0.2 eV (0.61 on average) were 25% off, and 100% had the right sign. So rev-vdW-DF2 missed our pass mark (0.2 eV and 25%, with differences under 50% off and 85% right in sign). Trends between faces are barely tested. No measured case had a halogen, a precursor or a large ligand, or was on Mo or a compound.", "That check is of clean faces. Among spectators only two values were checked, water's binding among O on Ru and CO's barrier to burning among O on Rh (with 0.44 of a layer, against the measured 0.5), and the mean absolute error was 0.18 eV (20% of the mean size) in rev-vdW-DF2, 0.33 (37%) in r²SCAN+rVV10, 0.18 (21%) in optB88-vdW and 0.27 (30%) in RPBE. These are too few for a pass.", "A lower arrangement may exist. A fragment that is no step's reactant has seldom had such a start.", "Of 161 random states and tops on covered faces, a search twice as long from another seed found one lower by over 0.1 eV for 29 (18%), by 1.12 eV at most, and only a higher one for 25. It found one for 1 of the 2 that had none.", "In 14 random cases with no spin in the narrower cells, VASP's r²SCAN+rVV10 gave the saddles' heights over their two ends within 0.008 eV of this program's on average (1.0% of their mean size), and 0.04 eV at worst."], "search": "The learned potential PET-MAD relaxed 64 starts, and then 32 changes to the lowest. Some were set aside, as it bonded to a spectator (1 start). Another learned potential relaxed the lowest again. DFT relaxed 6 of the proposed structures.", "reaction": "CH3OH(g) → CH3OH*", "its_energy_eV": {"covered": {"rev-vdW-DF2": -1.11, "r²SCAN+rVV10": -1.3, "optB88-vdW": -1.17, "RPBE": -0.37, "range": "0.93 eV, 94% of their mean size (0.19 eV without RPBE)", "signs": "agree"}, "clean": {"rev-vdW-DF2": -1.02, "r²SCAN+rVV10": -1.19, "optB88-vdW": -1.04, "RPBE": -0.41}}, "rise_from_the_clean_face_eV": {"rev-vdW-DF2": -0.09, "r²SCAN+rVV10": -0.11, "optB88-vdW": -0.13, "RPBE": 0.04, "range": "0.17 eV, of values near zero (0.04 eV without RPBE)", "signs": "differ, but only by RPBE's"}, "in_rev-vdW-DF2": {"bonded": "O to 1 Ru", "bonded_on_the_clean_face": "O to 1 Ru", "bonds_to_the_slab_Å": {"O5–Ru(s)": [2.19]}, "own_bonds_Å": {"C1–H2": 1.1, "C1–H3": 1.09, "C1–H4": 1.1, "C1–O5": 1.45, "O5–H6": 0.99}, "bader_charge_e": 0.14, "bader_charges_e": {"C1": 0.44, "H2": 0.04, "H3": 0.06, "H4": 0.05, "O5": -1.05, "H6": 0.6}, "work_function_eV": {"the_layer_alone": 6.38, "with_it": 5.81}, "wavenumbers_cm-1": "70 95 153 190 217 311 711 964 1071 1130 1292 1411 1435 1445 2940 3022 3065 3366", "to_the_nearest_spectators_Å": ["H6–O(l) 1.84", "H6–O(l) 2.53", "O5–O(l) 2.82"], "structure_Å": "C1 0.00 0.00 2.64; H2 -0.57 0.81 2.16; H3 0.98 0.36 2.98; H4 -0.56 -0.41 3.49; O5 0.26 -1.07 1.70; H6 -0.58 -1.47 1.37; Ru(s) 1.40 -0.72 -0.14; O(l) -1.29 -2.36 -0.08; O(l) -1.57 0.32 -0.12; O(l) 2.73 -1.96 0.69"}, "run_times": ["a search for a fragment's layers with the learned potential PET-MAD (112 atoms): 3,385 s on 16 vCPUs (AMD EPYC).", "anneals by molecular dynamics, and relaxations with a learned potential, and not DFT (92 atoms): 122 s on one shared H100.", "relaxations with a learned potential, and not DFT, 2 runs (92 to 98 atoms): 1 to 2 s each on one shared H100.", "rev-vdW-DF2 relaxation of a slab in our DFT code, 10 runs (92 to 98 atoms): 61 to 513 s each on 16 vCPUs (AMD EPYC, Intel Xeon).", "rev-vdW-DF2 single point on a slab in our DFT code, with a search for lower electronic states, 4 runs (92 to 98 atoms): 26 to 1,300 s each on 16 vCPUs (AMD EPYC, Intel Xeon).", "a search for a fragment's poses with the learned potential PET-MAD (86 atoms): 232 s on 16 vCPUs (AMD EPYC).", "a search for a fragment's poses among spectators with the learned potential PET-MAD (98 atoms): 501 s on 16 vCPUs (AMD EPYC).", "r²SCAN+rVV10 single point on a slab in our DFT code, with a search for lower electronic states, 2 runs (92 to 98 atoms): 316 to 371 s each on 16 vCPUs (AMD EPYC).", "optB88-vdW single point on a slab in our DFT code, with a search for lower electronic states, 2 runs (92 to 98 atoms): 75 to 192 s each on 16 vCPUs (AMD EPYC, Intel Xeon).", "RPBE single point on a slab in our DFT code, with a search for lower electronic states, 2 runs (92 to 98 atoms): 127 to 131 s each on 16 vCPUs (Intel Xeon).", "rev-vdW-DF2 force constants of an adsorbate by finite differences in our DFT code (98 atoms): 1,690 s on 16 vCPUs (Intel Xeon)."]}